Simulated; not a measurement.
{"formula": "K2InNpO6", "space_group": "Fm-3m", "property": "Bader charges", "method": {"name": "r²SCAN, with Bader's analysis of the density", "program": "our DFT code", "known_error": "In our tests on over 100 crystals, our DFT code's and VASP's mean charges of an element differed by 0.01 e in the median, and by about 0.3 e at most, in perchlorates, where our DFT code's match a calculation with all the electrons."}, "notes": ["A Bader charge is not an oxidation state: in a salt it's usually smaller, and in an alloy it also counts how the atoms share the space.", "Our own script averages the atoms' charges, and gives any maximum of the density on a bond between two like atoms of a non-metal or metalloid to those atoms.", "The values leave out spin–orbit coupling.", "The remaining notes are on the crystal's structure and ground state.", "Where empty 5f levels set the gap, that in r²SCAN can be far narrower than a hybrid functional's, and we haven't tested it against measurement.", "With spin–orbit coupling a gap in r²SCAN is usually too narrow, so it needn't be nearer the real one than the gap without."], "structure": {"cell": {"a": 8.348}, "sites": [["K", "8c", 0.25, 0.25, 0.25], ["In", "4a", 0, 0, 0], ["Np", "4b", 0.5, 0.5, 0.5], ["O", "24e", 0.2589, 0, 0]], "relaxed_in": "r²SCAN", "starting_structure": "a calculated one from the Alexandria database"}, "values": {"mean_charges_e": {"K": 0.86, "In": 2.02, "Np": 2.92, "O": -1.11}, "mean_basin_volumes_Å3": {"K": 17.4, "In": 11.6, "Np": 12.9, "O": 14.3}}, "ground_state": {"method": "r²SCAN", "program": "our DFT code", "energy_above_hull_meV_per_atom": 36, "magnetic_order": "none"}, "run_times": {"this_property": ["Our DFT code, r²SCAN single point with Bader charges (10 atoms, 7×7×7 k-mesh): 12 s on 4 vCPUs (Intel Xeon)."]}}